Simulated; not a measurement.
{"formula": "VNiAl2", "space_group": "P4/mmm", "property": "electric field gradients and quadrupole couplings", "method": {"name": "r²SCAN", "program": "our DFT code", "known_error": "In our tests on 74 crystals, none a known magnet or with a U, 83 quadrupole couplings lay typically 10% from the measured ones, but small ones can be far off, and in four salts with nearly degenerate d orbitals Fe's Mössbauer splittings were mostly 1.6 to 3 times too large."}, "notes": ["The gradients are for atoms at rest. Vzz is the tensor's principal value of largest size. A coupling is the size of eQVzz/h, for the isotope's tabulated quadrupole moment Q (Stone, IAEA, INDC(NDS)-0833, 2021).", "The gradient at Ni is less sure than the known error says. In our repeats of gradients over 0.3 × 10²¹ V/m² that passed our other checks, our DFT code's and VASP's sizes differed by over a quarter at 17 of 48 sites of Ni and 12 of 44 of Ir, against 4% of all others.", "The gradients are those of the magnetic state, whose order, uneven filling of the orbitals or slight distortion can give a site a gradient or an asymmetry that the structure's symmetry forbids. Where it makes a site's atoms differ, the largest is given. An NQR line leaves out the hyperfine field of that order, which would split it."], "caution": "Some of these results are doubtful; see the notes after them.", "structure": {"cell": {"a": 2.737, "c": 7.03}, "sites": [["V", "1a", 0, 0, 0], ["Ni", "1b", 0, 0, 0.5], ["Al", "2h", 0.5, 0.5, 0.2818]], "relaxed_in": "r²SCAN", "starting_structure": "a calculated one from the Alexandria database"}, "values": {"sites": {"V": {"Vzz_1e21_V_per_m2": 0.63, "asymmetry": 0.0, "isotope": "51V", "quadrupole_coupling_size_MHz": 0.786, "highest_NQR_line_MHz": 0.168}, "Ni": {"Vzz_1e21_V_per_m2": 1.49, "asymmetry": 0.0, "isotope": "61Ni", "quadrupole_coupling_size_MHz": 5.85, "highest_NQR_line_MHz": 2.93}, "Al": {"Vzz_1e21_V_per_m2": -0.84, "asymmetry": 0.0, "Vzz_axis": "along c", "isotope": "27Al", "quadrupole_coupling_size_MHz": 2.98, "highest_NQR_line_MHz": 0.895}}}, "ground_state": {"method": "r²SCAN", "program": "our DFT code", "energy_above_hull_meV_per_atom": 20, "magnetic_order": "antiferromagnetic"}, "notes_on_the_results": {"notes": ["By Löwdin's projections, Al's p orbital along the axis of Vzz holds 0.90 electrons, and the two across it 0.79 each on average. These counts move charge from anions to cations, so they compare only between sites with like neighbours, and to about 0.03 electron. In our tests an imbalance of under 0.2 electron followed the gradient poorly.", "At V and Ni, a coarser mesh of k-points may change the gradient by up to a quarter, or by 0.04 × 10²¹ V/m² where it is small.", "The remaining notes are on the crystal's structure and ground state.", "Only some starts reach its moments, and DFT often gives such a metal moments that the real one lacks, so this one's may not be real."]}, "run_times": {"this_property": ["Our DFT code, r²SCAN single point with electric field gradients, 2 runs (8 atoms, spin-polarised): 15 s (1,728 k-points) and 35 s (3,600 k-points) on 16 vCPUs (AMD EPYC).", "Our DFT code, r²SCAN single point (8 atoms, 810 k-points, spin-polarised): 30 s on 4 vCPUs (AMD EPYC).", "Together these used 15 vCPU-minutes."]}}